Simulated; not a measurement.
{"formula": "Ag2Cr2SnS6", "space_group": "C2/m", "property": "band gap", "method": {"name": "HSE06, without phonons or spin–orbit coupling, but for the values that name the coupling", "program": "dft", "known_error": "In our tests on 44 magnetic insulators of 3d metals, HSE06 missed the measured gap, mostly an edge of absorption, by 0.7 eV on average, and was usually too wide."}, "notes": ["Whether the gap is direct is judged in the zone of the magnetic cell, which is twice as large as the crystal's primitive cell and folds its bands.", "HSE06 can open a false gap in a magnetic chalcogenide, pnictide or intermetallic compound of V, Cr, Fe, Co or Ni that is really a metal, or make a real gap far too wide: in one of our tests three times the measured one.", "That is with the moments along c, and is only an estimate, since a magnet's band edges may be other states in the two methods.", "The remaining notes are on the crystal's structure and ground state.", "r²SCAN can choose the wrong magnetic order, or give one to a crystal that really has none."], "caution": "The crystal's structure or ground state is in some doubt; see the notes after the results.", "structure": {"cell": {"a": 6.195, "b": 10.811, "c": 7.667, "beta": 106.62}, "sites": [["Ag", "4g", 0, 0.177, 0], ["Cr", "4h", 0, 0.3392, 0.5], ["Sn", "2c", 0, 0, 0.5], ["S", "4i", 0.4112, 0, 0.6828], ["S", "8j", 0.1118, 0.1767, 0.3201]], "relaxed_in": "r²SCAN", "starting_structure": "a calculated one from the Alexandria database"}, "values": {"band_gap_eV": 2.43, "gap_type": "indirect", "least_direct_gap_eV": 2.7, "band_gap_with_spin_orbit_eV": 2.4}, "ground_state": {"method": "r²SCAN", "program": "dft", "energy_above_hull_meV_per_atom": 41, "band_gap_eV": 1.85, "band_gap_with_spin_orbit_eV": 1.82, "magnetic_order": "antiferromagnetic"}, "notes_on_the_results": {"notes": ["The gap with spin–orbit coupling is HSE06's, less the 0.03 eV that the coupling takes from the gap in r²SCAN on this structure.", "The remaining notes are on the crystal's structure and ground state.", "In its magnetic order, a distortion strains the crystal by up to 1.9% and shifts atoms by up to 0.05 Å, which is averaged out in the structure that is given."]}, "run_times": {"this_property": ["HSE06 single point with band energies (22 atoms, 18 k-points, bands at 10 k-points, spin-polarised): 75 s on 16 vCPUs (AMD EPYC)."]}}